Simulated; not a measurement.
{"formula": "AlNbO4", "space_group": "C2/m", "property": "effective masses", "method": {"name": "r²SCAN without spin–orbit coupling or phonons, as the bare bands' conductivity masses, averaged over each edge's carriers at 300 K", "program": "The DFT code and BoltzTraP2 26.3.1", "known_error": "We have no test on bands as narrow as its holes', whose masses depend strongly on the functional, and whose real carriers often hop as small polarons, while in our tests the electrons' masses of 12 semiconductors were 8% off HSE06's."}, "notes": ["A carrier's mass is the harmonic mean over directions.", "The distance to the next band is the least at one k-point, among the states within 0.1 eV of the edge.", "Coordinates of k are in the reciprocal axes of the conventional cell.", "The remaining notes are on the crystal's structure and ground state.", "A crystal with this formula and space group has been made, but this one began from another, predicted structure, and needn't have the same arrangement of atoms.", "In a wide-gap oxide of Ti, V, Nb, Ta, Mo or W, the gap in r²SCAN is typically 0 to 15% below the measured edge of absorption, by our tests."], "caution": "The crystal's structure or ground state is in some doubt; see the notes after the results.", "values": {"electron_mass_mₑ": 1.9, "electron_masses_by_direction_mₑ": {"along b": 1.1, "at 10° from a": 1.6, "at 10° from the normal to the ab plane": 18}, "electron_density_of_states_mass_mₑ": 3.0, "effective_density_of_conduction_states_at_300_K_per_cm3": 1.3e+20, "conduction_bottom_at": "zone-boundary point k = (0, 0, 0.5)", "distance_to_the_next_conduction_band_eV": 0.07, "hole_mass_mₑ": 7.2, "hole_masses_by_direction_mₑ": {"at 35° from a": 6.5, "along b": 6.9, "at 35° from the normal to the ab plane": 8.6}, "hole_density_of_states_mass_mₑ": 10, "effective_density_of_valence_states_at_300_K_per_cm3": 8.3e+20, "valence_top_at": "near k = (1, 0.17, −0.5)", "distance_to_the_next_valence_band_eV": 0.01}, "structure": {"cell": {"a": 11.828, "b": 3.769, "c": 6.611, "beta": 105.91}, "sites": [["Al", "4i", 0.0994, 0, 0.1814], ["Nb", "4i", 0.1905, 0, 0.7521], ["O", "4i", 0.0624, 0, 0.8778], ["O", "4i", 0.1291, 0, 0.4748], ["O", "4i", 0.2659, 0, 0.1721], ["O", "4i", 0.3651, 0, 0.8056]], "relaxed_in": "r²SCAN", "starting_structure": "a calculated one from the Materials Project"}, "ground_state": {"method": "r²SCAN", "program": "dft", "energy_above_hull_meV_per_atom": 51, "magnetic_order": "none"}, "notes_on_the_results": {"notes": ["The remaining notes are on the crystal's structure and ground state.", "The crystal lies 51 meV per atom above another structure of this formula, one from the Materials Project in space group C2/m too but with its atoms arranged differently."]}, "run_times": {"this_property": ["r²SCAN single point with band energies, 2 runs (12 atoms, 72 k-points): 6 s (bands at 1 k-point) and 10 s (bands at 109 k-points) on 4 vCPUs (AMD EPYC).", "r²SCAN single point with band energies, 4 runs (12 atoms, 72 k-points): from 5 s (bands at 257 k-points) to 8 s (bands at 291 k-points) on 16 vCPUs (AMD EPYC), summing to 26 s.", "BoltzTraP2, band interpolation and Boltzmann transport (12 atoms, 5 bands, 617 irreducible k-points): 7 s on 4 vCPUs (AMD EPYC).", "Together these used 8.5 vCPU-minutes."]}}